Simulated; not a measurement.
{"formula": "SrPtSnSi2", "space_group": "I4mm", "property": "orbital make-up of the electronic states", "method": {"name": "r²SCAN, with Löwdin's projections of the states", "program": "our DFT code", "known_error": "In our tests on 61 crystals, our DFT code and VASP agreed within 0.05 eV on a centre and 1 point on a share nine times in ten, but another choice of orbitals often changes a share by 10 to 60% of itself, and typically moves a centre by 0.1 eV, or by 0.3 for an early metal's d and 0.7 for a metal's p."}, "notes": ["Our DFT code projects the states on free atoms' orbitals, made orthogonal by Löwdin's method, and our own script averages over energy, so counts and shares are approximate.", "A shell's centre is the mean energy of the middle 80% of its filled states, over all its element's atoms, and its marks are the means around their 10% and 90% points. Its count includes its share of the bonds, so a formally empty shell has one too.", "Energies are from the Fermi level, and states are counted down to −12 eV, or −17 for Sn 5s, Sn 5p and Si 3p. A shell may have gaps between its marks, so its centre is a mean and needn't be a level. Weight in a distant band can pull a mark far out, and the centre too.", "Densities of states are of both spins, and are converged to about 5%, except beside narrow peaks and in dips. Those at the Fermi level are averaged over about 0.1 eV, so beside a steep edge they take in its tail.", "The rest of the states lies in shells that aren't named, such as most elements' outer s, or in no orbital, as between the atoms. Most metals' empty p shells aren't projected on, so their neighbours' counts and shares take in part of that weight.", "The empty d shell of Sr is projected on for the shares, and not for the counts.", "The d shell of Sr is wide enough to take in part of the neighbours' states, so its weight at the Fermi level can be too high.", "These states are calculated without spin–orbit coupling, which would split Pt 5d and Sn 5p.", "The remaining notes are on the crystal's structure and ground state.", "r²SCAN puts grey tin, the reference for Sn, about 0.1 eV per atom too far below white tin, the metal (against the real difference in Mehl et al., arXiv:2010.07168). So a metal's formation energy can be about 0.1 eV too high for each Sn atom, as our fit to measured intermetallics also finds, with a wide scatter. That changes its energy above the hull only where elemental Sn is a competing phase."], "structure": {"cell": {"a": 4.513, "c": 10.403}, "sites": [["Sr", "2a", 0, 0, 0], ["Pt", "2a", 0, 0, 0.3423], ["Sn", "2a", 0, 0, 0.6008], ["Si", "4b", 0, 0.5, 0.2535]], "relaxed_in": "r²SCAN", "starting_structure": "a calculated one from the Open Quantum Materials Database"}, "values": {"filled_shells": {"Pt 5d": {"electrons_per_atom": 9.0, "centre_eV": -4.36, "lower_mark_eV": -6.1, "upper_mark_eV": -2.3}, "Sn 5s": {"electrons_per_atom": 1.4, "centre_eV": -7.71, "lower_mark_eV": -10.9, "upper_mark_eV": -2.9}, "Sn 5p": {"electrons_per_atom": 3.0, "centre_eV": -3.4, "lower_mark_eV": -8.1, "upper_mark_eV": -0.7}, "Si 3p": {"electrons_per_atom": 2.9, "centre_eV": -3.69, "lower_mark_eV": -7.9, "upper_mark_eV": -0.9}}, "states_at_the_fermi_level_per_eV_per_atom": 0.33, "mean_states_per_eV_per_atom_in_ranges_from_the_fermi_level": {"−1.5 to 0 eV": 0.37, "−0.3 to 0 eV": 0.32, "0 to 0.3 eV": 0.31, "0 to 1.5 eV": 0.23}, "shares_at_the_fermi_level_percent": {"Si 3p": 37, "Sn 5p": 22, "Pt 5d": 12, "Sr 4d": 10, "Sn 5s": 1, "the rest": 17}, "states_at_the_fermi_level_per_eV_per_atom_of_its_element": {"Sr 4d": 0.17, "Pt 5d": 0.21, "Sn 5s": 0.021, "Sn 5p": 0.37, "Si 3p": 0.3}}, "ground_state": {"method": "r²SCAN", "program": "our DFT code", "energy_above_hull_meV_per_atom": 77, "magnetic_order": "none"}, "notes_on_the_results": {"notes": ["Within 1.5 eV of the Fermi level the density of states, per eV and atom and averaged over about 0.1 eV, is highest (0.52) at −1.05 eV. Within 1.5 eV of the Fermi level it is lowest (0.17) at +0.95 eV."]}, "run_times": {"this_property": ["Our DFT code, r²SCAN single point with density of states, 2 runs (5 atoms, 9×9×9 k-mesh, 16×16×16 k-mesh for the density of states): 36 to 37 s each on 4 vCPUs (AMD EPYC).", "Of these, the runs added for the analysis of the shells (methods run: r²SCAN) used 2.4 vCPU-minutes.", "Of these, the runs added for the analysis of the Fermi level (methods run: r²SCAN) used 2.5 vCPU-minutes.", "A calculation may also rest on runs that weren't added for it."]}}